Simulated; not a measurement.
{"formula": "BiRh3O6", "space_group": "Cmmm", "property": "electric field gradients and quadrupole couplings", "method": {"name": "r²SCAN", "program": "dft", "known_error": "In our tests on 74 crystals, 83 quadrupole couplings of various elements lay typically 10% from the measured ones, and within 25% four times in five, though small ones can be far off."}, "notes": ["The gradients are for atoms at rest. Vzz is the tensor's principal value of largest size. A coupling is the size of eQVzz/h, for the isotope's tabulated quadrupole moment Q (Stone, IAEA, INDC(NDS)-0833, 2021, and for Bi arXiv:2503.19488). A site's number counts its element's sites in the structure's order. The gradients are calculated with harder PAW data than usual, which can change the gradients at elements other than Bi by about a tenth.", "Spin–orbit coupling is left out, which can move the gradients at and beside Bi. In our tests it moved some heavy elements' by next to nothing, and Bi's in Bi₂Se₃ by over half."], "caution": "Some of these results are doubtful; see the notes after them.", "values": {"sites": {"Bi": {"Vzz_1e21_V_per_m2": -13.5, "asymmetry": 0.84, "Vzz_axis": "along b", "isotope": "209Bi", "quadrupole_coupling_size_MHz": 138, "highest_NQR_line_MHz": 21.6}, "Rh1": {"Vzz_1e21_V_per_m2": 2.89, "asymmetry": 0.06}, "Rh2": {"Vzz_1e21_V_per_m2": -2.76, "asymmetry": 0.6}, "O1": {"Vzz_1e21_V_per_m2": -6.63, "asymmetry": 0.3, "isotope": "17O", "quadrupole_coupling_size_MHz": 4.11, "highest_NQR_line_MHz": 1.21}, "O2": {"Vzz_1e21_V_per_m2": -4.27, "asymmetry": 0.28, "isotope": "17O", "quadrupole_coupling_size_MHz": 2.65, "highest_NQR_line_MHz": 0.782}}}, "structure": {"cell": {"a": 7.198, "b": 10.195, "c": 3.208}, "sites": [["Bi", "2a", 0, 0, 0], ["Rh", "2b", 0.5, 0, 0], ["Rh", "4f", 0.25, 0.25, 0.5], ["O", "4j", 0, 0.1657, 0.5], ["O", "8p", 0.2025, 0.3699, 0]], "relaxed_in": "r²SCAN", "starting_structure": "a guess, made by putting other elements into another crystal's structure, and relaxing or resizing it with learned potentials"}, "ground_state": {"method": "r²SCAN", "program": "dft", "energy_above_hull_meV_per_atom": 3, "magnetic_order": "none"}, "notes_on_the_results": {"notes": ["By Löwdin's projections, Bi's p orbital along the axis of Vzz holds 0.56 electrons, and the two across it 0.55 each on average. These counts move charge from anions to cations, so they compare only between sites with like neighbours, and to about 0.03 electron. In our tests an imbalance of under 0.2 electron followed the gradient poorly.", "At Rh1, Rh2, O1 and O2, a coarser mesh of k-points may change the gradient by up to a quarter, or by 0.04 × 10²¹ V/m² where it is small.", "Where the asymmetry is near 1, Vzz's sign and axis say little."]}, "run_times": {"this_property": ["r²SCAN single point with electric field gradients, 2 runs (10 atoms, 800 eV cutoff): 29 s (1,600 k-points) and 49 s (3,328 k-points) on 16 vCPUs (AMD EPYC).", "r²SCAN single point (10 atoms, 768 k-points): 29 s on 4 vCPUs (AMD EPYC).", "Together these used 23 vCPU-minutes."]}}